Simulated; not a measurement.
{"formula": "PrB4", "space_group": "P4/mbm", "property": "optical response and colour of a metal", "method": {"name": "r²SCAN", "program": "our DFT code", "known_error": "In our tests on 21 metals, its reflectance near 633 nm missed the measured one by 4 percentage points in the median, but by 19 to 28 in copper, TiN and AuAl₂, and in an earlier test by 38 in VN."}, "notes": ["The spectrum is that of independent particles, without local fields or spin–orbit coupling. The free electrons' damping isn't calculated, but taken as 0.1 eV. The transitions between bands are smeared by 0.1 eV, and their lifetimes, which would smooth peaks and dips, are left out.", "A reflectance is a flat surface's at normal incidence, and the colour is that of its mirror reflection in daylight. They and ε are means over polarisations. The film is free-standing and has that mean ε, and the sunlight is AM1.5G. The sphere is far smaller than the wavelength, and a value for a range is a mean over photon energy. The dip is the lowest clear local minimum from 390 to 750 nm, and its place is only rough.", "The 4f electrons of Pr are held in the core, so every transition from or to them is missing.", "The lowest plasmon is taken as the first energy at which ε₁ rises through zero with an ε₂ under 2, or under 5 if that zero is sharp. The strongest peak of energy loss can lie far higher. Over 8 eV ε₁ often grazes zero, so the plasmon can be many eV wide, and another zero could have counted. Its energy hasn't been tested against measurement.", "The remaining notes are on the crystal's structure and ground state.", "Pr is calculated as trivalent, with its 4f electrons held in the core, so their moment and levels are left out. Its PAW file is pslibrary's, regenerated with an added f projector that was set by agreement with VASP."], "structure": {"cell": {"a": 7.276, "c": 4.148}, "sites": [["Pr", "4g", 0.1823, 0.6823, 0], ["B", "4e", 0, 0, 0.2057], ["B", "4h", 0.4114, 0.9114, 0.5], ["B", "8j", 0.0388, 0.1732, 0.5]], "relaxed_in": "r²SCAN", "starting_structure": "a calculated one from the Materials Project"}, "values": {"unscreened_plasma_energy_of_free_electrons_eV": 2.92, "least_unscreened_plasma_energy_over_polarisations_eV": 2.6, "polarisation_of_plasmon_and_onset": "along c", "lowest_plasmon_eV": 17.36, "interband_onset_eV": null, "reflectance_percent": {"450 nm": 32, "550 nm": 31, "633 nm": 40, "650 nm": 41}, "permittivity_at_633_nm": {"ε1": 1.2, "ε2": 8.2}, "dip_in_reflectance": {"wavelength_nm": 540, "reflectance_percent": 31}, "interband_ε2": {"0.5 eV": 56, "0.75 eV": 49, "1 eV": 31, "1.25 eV": 16, "1.5 eV": 9.8, "2 eV": 7.8, "3 eV": 7.6, "5 eV": 9.2}, "colour_CIELAB": {"L*": 64, "a*": 6, "b*": 1, "C*": 7}, "sunlight_absorbed_by_an_opaque_piece_percent": 51, "daylight_through_a_10_nm_film_percent": 50, "width_of_hyperbolic_range_eV": 0.0, "absorption_of_a_small_sphere_in_water_um2_per_um3": {"400 to 700 nm": 19, "700 to 1350 nm": 9.0}, "mean_interband_ε2_from_800_to_2500_nm": 31}, "ground_state": {"method": "r²SCAN", "program": "our DFT code", "energy_above_hull_meV_per_atom": 0, "magnetic_order_without_4f_moments": "none"}, "notes_on_the_results": {"notes": ["The free electrons' plasma energy is 2.92 eV (2.6 across c and 3.5 along c). The plasmon is given for light polarised along c, where the crystal conducts best. That polarisation's ε₁ first rises through zero at 2.23 eV, but with an ε₂ of 4.8 that is too damped to count as a plasmon. With such a loss a zero counts only if its width is under a fifth of its energy, and this one's width is 0.55 eV. The lowest zero that is sharp, or has little loss, is the plasmon at 17.36 eV.", "Up to 8 eV, the mean ε₂ of the transitions between bands has a local peak of 11 at 4.4 eV. For light polarised along c, the ε₂ of the transitions between bands is already over 1 at 0.3 eV, the lowest energy that is looked at, so no onset is given. A clear window, in which it stays under 1 just above the plasmon, is looked for only where the plasmon lies under 5 eV.", "At 633 nm, by axis, ε is 3.6 + 8.8i across c and −3.5 + 7.0i along c. Depending on the polarisation, it reflects 35% across c and 50% along c, a contrast of 15 points.", "Between 0.5 and 5 eV, a small sphere of it in water absorbs with its most prominent peak at 2.13 eV, where its cross-section for each volume is 22 μm² per μm³ and ε is −1.8 + 5.4i for the polarisation that absorbs most. By 5 eV that cross-section has risen further, to 36. The sphere's plasmon needs ε₁ near −3.5 and a small ε₂.", "From 1.53 eV to 2.23 eV, ε₁ is negative for one polarisation and positive for another, and that is the widest of several such stretches. But to count as hyperbolic it has to be larger in size than ε₂ in both, and no such range is 0.05 eV wide. Within that stretch it comes nearest at 2.02 eV, where ε is 4.0 + 8.4i across c and −3.0 + 6.4i along c."]}, "run_times": {"this_property": ["Our DFT code, r²SCAN single point with independent-particle optics (20 atoms, 252 k-points, 93 empty bands): 20 min on 4 vCPUs (AMD EPYC)."]}}